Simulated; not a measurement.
{"series": "Core levels after adsorption of the chlorosilanes on amorphous Si₃N₄ with 4.3 NH₂ and 4.3 NH per nm²", "what_changes": "the number of Cl", "about": "These values are gathered from the members' own records, and the series may have further members that aren't given here. A pair of members is compared in the methods that have both. The methods disagree on it if two put it in opposite orders, each by more than any stated margin, and it's otherwise too close to tell if one is within that margin. Signs are counted likewise. A percentage is null where the mean size is within the margin. Agreement between methods doesn't show that they're right.", "quantities": [{"quantity": "Si 2p3/2 binding energy from the clean face's vacuum level, in eV", "methods_and_checks": ["Plane-wave PAW DFT in VASP 6.6.1, as the difference of total energies with and without a core hole, corrected on a surface for the hole's periodic images. Each functional takes the same structure, which r²SCAN+rVV10 in our DFT code relaxed, mostly from a learned potential's proposal. Each element's binding energies are tied to one measured line, so the functionals' agreement on their size shows little, and it's their changes between members that test them. The runs have a frozen core, and on our test molecules r²SCAN's 2p shifts of Al, Si, P and S were on average 6 to 7% larger than all-electron PySCF's, by up to 0.6 eV, and some metals' were off by as large a share or more. A small shift whose initial- and final-state parts nearly cancel can be off by a larger one. A member with unlike atoms of an element gives the sort that its note names. Unless the quantity names an element, that atom can be of another element from one member to the next, as the one that binds comes first. Outside metals each face has its own zero, its vacuum level, so a change of binding energy between faces includes that of their potentials, and spectra wouldn't show it as it stands. Members can differ in their site and coverage, and their own records have the known errors."], "members": [{"member": "SiH2Cl2", "note": "2p3/2 of Si in SiH2Cl2, bonded to 2 H and 2 Cl, and to N of the surface; its sort is unchecked against measurements", "r²SCAN": 105.91, "HSE06": 105.97, "PBEsol": 105.74}, {"member": "SiHCl3", "note": "2p3/2 of Si in SiHCl3, bonded to H and 3 Cl, and to N of the surface; its sort is unchecked against measurements", "r²SCAN": 105.89, "HSE06": 105.96, "PBEsol": 105.73}, {"member": "SiCl4", "note": "2p3/2 of Si in SiCl4, bonded to 4 Cl, and to N of the surface; its own record has a doubt; its sort is unchecked against measurements", "r²SCAN": 106.78, "HSE06": 106.87, "PBEsol": 106.58}], "agreement": {"margin": 0.1, "all methods": {"on_each_member's_sign": {"agree": 3, "disagree": 0}, "on_each_pair's_order": {"agree": 2, "disagree": 0, "too_close_to_tell": 1}}, "HSE06 against r²SCAN": {"on_each_member's_sign": {"agree": 3, "disagree": 0}, "on_each_pair's_order": {"agree": 2, "disagree": 0, "too_close_to_tell": 1}, "mean_difference": 0.0733, "mean_absolute_difference_as_percent_of_the_mean_size": 0.1, "mean_absolute_difference_in_changes_between_members_as_percent_of_their_mean_size": 3.4}, "PBEsol against r²SCAN": {"on_each_member's_sign": {"agree": 3, "disagree": 0}, "on_each_pair's_order": {"agree": 2, "disagree": 0, "too_close_to_tell": 1}, "mean_difference": -0.177, "mean_absolute_difference_as_percent_of_the_mean_size": 0.2, "mean_absolute_difference_in_changes_between_members_as_percent_of_their_mean_size": 4.5}}}, {"quantity": "shift of the named atom's line from the free molecule's, in eV", "methods_and_checks": ["Plane-wave PAW DFT in VASP 6.6.1, as the difference of total energies with and without a core hole, corrected on a surface for the hole's periodic images. Each functional takes the same structure, which r²SCAN+rVV10 in our DFT code relaxed, mostly from a learned potential's proposal. Each element's binding energies are tied to one measured line, so the functionals' agreement on their size shows little, and it's their changes between members that test them. The runs have a frozen core, and on our test molecules r²SCAN's 2p shifts of Al, Si, P and S were on average 6 to 7% larger than all-electron PySCF's, by up to 0.6 eV, and some metals' were off by as large a share or more. A small shift whose initial- and final-state parts nearly cancel can be off by a larger one. A member with unlike atoms of an element gives the sort that its note names. Unless the quantity names an element, that atom can be of another element from one member to the next, as the one that binds comes first. Outside metals each face has its own zero, its vacuum level, so a change of binding energy between faces includes that of their potentials, and spectra wouldn't show it as it stands. Members can differ in their site and coverage, and their own records have the known errors."], "members": [{"member": "SiH2Cl2", "note": "2p3/2 of Si in SiH2Cl2, bonded to 2 H and 2 Cl, and to N of the surface; counted from free SiH2Cl2's Si bonded to 2 H and 2 Cl; its sort is unchecked against measurements", "r²SCAN": -2.94, "HSE06": -2.91, "PBEsol": -2.99}, {"member": "SiHCl3", "note": "2p3/2 of Si in SiHCl3, bonded to H and 3 Cl, and to N of the surface; counted from free SiHCl3's Si bonded to H and 3 Cl; its sort is unchecked against measurements", "r²SCAN": -3.65, "HSE06": -3.64, "PBEsol": -3.65}, {"member": "SiCl4", "note": "2p3/2 of Si in SiCl4, bonded to 4 Cl, and to N of the surface; counted from free SiCl4's Si bonded to 4 Cl; its own record has a doubt; its sort is unchecked against measurements", "r²SCAN": -3.41, "HSE06": -3.41, "PBEsol": -3.4}], "agreement": {"margin": 0.1, "all methods": {"on_each_member's_sign": {"agree": 3, "disagree": 0}, "on_each_pair's_order": {"agree": 3, "disagree": 0}}, "HSE06 against r²SCAN": {"on_each_member's_sign": {"agree": 3, "disagree": 0}, "on_each_pair's_order": {"agree": 3, "disagree": 0}, "mean_difference": 0.0133, "mean_absolute_difference_as_percent_of_the_mean_size": 0.4, "mean_absolute_difference_in_changes_between_members_as_percent_of_their_mean_size": 4.2}, "PBEsol against r²SCAN": {"on_each_member's_sign": {"agree": 3, "disagree": 0}, "on_each_pair's_order": {"agree": 3, "disagree": 0}, "mean_difference": -0.0133, "mean_absolute_difference_as_percent_of_the_mean_size": 0.6, "mean_absolute_difference_in_changes_between_members_as_percent_of_their_mean_size": 8.5}}}, {"quantity": "Cl 2p3/2 binding energy from the clean face's vacuum level, in eV", "methods_and_checks": ["Plane-wave PAW DFT in VASP 6.6.1, as the difference of total energies with and without a core hole, corrected on a surface for the hole's periodic images. Each functional takes the same structure, which r²SCAN+rVV10 in our DFT code relaxed, mostly from a learned potential's proposal. Each element's binding energies are tied to one measured line, so the functionals' agreement on their size shows little, and it's their changes between members that test them. The runs have a frozen core, and on our test molecules r²SCAN's 2p shifts of Al, Si, P and S were on average 6 to 7% larger than all-electron PySCF's, by up to 0.6 eV, and some metals' were off by as large a share or more. A small shift whose initial- and final-state parts nearly cancel can be off by a larger one. A member with unlike atoms of an element gives the sort that its note names. Unless the quantity names an element, that atom can be of another element from one member to the next, as the one that binds comes first. Outside metals each face has its own zero, its vacuum level, so a change of binding energy between faces includes that of their potentials, and spectra wouldn't show it as it stands. Members can differ in their site and coverage, and their own records have the known errors."], "members": [{"member": "SiH2Cl2", "note": "2p3/2 of Cl in SiH2Cl2, bonded to Si; the mean of 1 at 202.52 and 1 at 203.76 in r²SCAN; its sort is unchecked against measurements", "r²SCAN": 203.14, "HSE06": 203.11, "PBEsol": 203.14}, {"member": "SiHCl3", "note": "2p3/2 of Cl in SiHCl3, bonded to Si; the mean of 2 at 201.96 and 1 at 203.35 in r²SCAN; its sort is unchecked against measurements", "r²SCAN": 202.42, "HSE06": 202.39, "PBEsol": 202.47}, {"member": "SiCl4", "note": "2p3/2 of Cl in SiCl4, bonded to Si; the mean of 2 at 201.97 and 2 at 203.30 in r²SCAN; its own record has a doubt; its sort is unchecked against measurements", "r²SCAN": 202.64, "HSE06": 202.6, "PBEsol": 202.67}], "agreement": {"margin": 0.1, "all methods": {"on_each_member's_sign": {"agree": 3, "disagree": 0}, "on_each_pair's_order": {"agree": 3, "disagree": 0}}, "HSE06 against r²SCAN": {"on_each_member's_sign": {"agree": 3, "disagree": 0}, "on_each_pair's_order": {"agree": 3, "disagree": 0}, "mean_difference": -0.0333, "mean_absolute_difference_as_percent_of_the_mean_size": 0.0, "mean_absolute_difference_in_changes_between_members_as_percent_of_their_mean_size": 1.4}, "PBEsol against r²SCAN": {"on_each_member's_sign": {"agree": 3, "disagree": 0}, "on_each_pair's_order": {"agree": 3, "disagree": 0}, "mean_difference": 0.0267, "mean_absolute_difference_as_percent_of_the_mean_size": 0.0, "mean_absolute_difference_in_changes_between_members_as_percent_of_their_mean_size": 6.9}}}, {"quantity": "shift from the substrate's own line, of a surface atom that the species has changed, in eV", "methods_and_checks": ["Plane-wave PAW DFT in VASP 6.6.1, as the difference of total energies with and without a core hole, corrected on a surface for the hole's periodic images. Each functional takes the same structure, which r²SCAN+rVV10 in our DFT code relaxed, mostly from a learned potential's proposal. Each element's binding energies are tied to one measured line, so the functionals' agreement on their size shows little, and it's their changes between members that test them. The runs have a frozen core, and on our test molecules r²SCAN's 2p shifts of Al, Si, P and S were on average 6 to 7% larger than all-electron PySCF's, by up to 0.6 eV, and some metals' were off by as large a share or more. A small shift whose initial- and final-state parts nearly cancel can be off by a larger one. A member with unlike atoms of an element gives the sort that its note names. Unless the quantity names an element, that atom can be of another element from one member to the next, as the one that binds comes first. Outside metals each face has its own zero, its vacuum level, so a change of binding energy between faces includes that of their potentials, and spectra wouldn't show it as it stands. Members can differ in their site and coverage, and their own records have the known errors."], "members": [{"member": "SiH2Cl2", "note": "1s of surface N bonded to 2 H and Si, and to Si of the species; its sort is unchecked against measurements", "r²SCAN": 2.29, "HSE06": 2.26, "PBEsol": 2.08}, {"member": "SiHCl3", "note": "1s of surface N bonded to H and Si, and to Si of the species; its sort is unchecked against measurements", "r²SCAN": 0.38, "HSE06": 0.35, "PBEsol": 0.3}, {"member": "SiCl4", "note": "1s of surface N bonded to H and Si, and to Si of the species; its own record has a doubt; its sort is unchecked against measurements", "r²SCAN": 0.64, "HSE06": 0.62, "PBEsol": 0.58}], "agreement": {"margin": 0.1, "all methods": {"on_each_member's_sign": {"agree": 3, "disagree": 0}, "on_each_pair's_order": {"agree": 3, "disagree": 0}}, "HSE06 against r²SCAN": {"on_each_member's_sign": {"agree": 3, "disagree": 0}, "on_each_pair's_order": {"agree": 3, "disagree": 0}, "mean_difference": -0.0267, "mean_absolute_difference_as_percent_of_the_mean_size": 2.4, "mean_absolute_difference_in_changes_between_members_as_percent_of_their_mean_size": 0.5}, "PBEsol against r²SCAN": {"on_each_member's_sign": {"agree": 3, "disagree": 0}, "on_each_pair's_order": {"agree": 3, "disagree": 0}, "mean_difference": -0.117, "mean_absolute_difference_as_percent_of_the_mean_size": 10.6, "mean_absolute_difference_in_changes_between_members_as_percent_of_their_mean_size": 7.9}}}]}